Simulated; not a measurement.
{"formula": "MnSc3S6", "space_group": "R3", "property": "plasma frequency and Fermi velocity", "method": {"name": "r²SCAN", "program": "The DFT code and BoltzTraP2 26.3.1", "known_error": "In our tests on 28 metals, its plasma frequencies missed the measured ones by 13% in the median and were mostly too high, most of all in the magnets Fe and FeSn, at 1.7 and 2.6 times the measured."}, "notes": ["BoltzTraP2 interpolated the bands from 226 irreducible k-points. The sums over the Fermi surface are at 300 K, without spin–orbit coupling. The plasma frequency is Drude's, unscreened. All electrons are taken to have one mean free path λ, which isn't calculated. Correlations that make electrons heavier are left out.", "These are the figures of the magnetic order that is given, and can change much with that order.", "The remaining notes are on the crystal's structure and ground state.", "Without a U, r²SCAN can turn an insulating sulfide or selenide with moments into a metal, as r²SCAN did GaV₄S₈ in our tests, though most such metals had no gap in HSE06 either.", "r²SCAN can give a metal moments that are too large, or that the real one lacks, and can choose the wrong order."], "caution": "The crystal's structure or ground state is in some doubt; see the notes after the results.", "values": {"plasma_frequency_eV": 1.19, "rms_fermi_velocity_1e5_m_per_s": 1.66, "resistivity_times_mean_free_path_1e-16_ohm_m2": 59.6, "lowest_plasma_frequency_eV": 1.1, "highest_plasma_frequency_eV": 1.37, "resistivity_times_mean_free_path_along_best_axis_1e-16_ohm_m2": 46.1, "resistivity_times_mean_free_path_along_worst_axis_1e-16_ohm_m2": 70.0, "spin_polarisation_of_current_percent": 100}, "structure": {"cell": {"a": 6.367, "c": 17.399}, "sites": [["Mn", "3a", 0, 0, 0], ["Sc", "3a", 0, 0, 0.191], ["Sc", "3a", 0, 0, 0.4985], ["Sc", "3a", 0, 0, 0.6898], ["S", "9b", 0.0048, 0.6983, 0.0917], ["S", "9b", 0.0114, 0.3587, 0.2613]], "relaxed_in": "r²SCAN", "starting_structure": "a calculated one from the Alexandria database"}, "ground_state": {"method": "r²SCAN", "program": "dft", "energy_above_hull_meV_per_atom": 94, "magnetic_order": "ferromagnetic"}, "notes_on_the_results": {"notes": ["The plasma frequency is 1.10 eV in the ab plane and 1.37 along c, with a root mean square of 1.19.", "The resistivity times λ is 70.0 × 10⁻¹⁶ Ω m² in the ab plane and 46.1 along c, with a harmonic mean of 59.6.", "The mean plasma frequency is 1.19 eV for the majority spin and 0.00 eV for the minority spin, which add in squares. In these sums the two spins have 0.40 and 0.00 states per eV and atom. With one relaxation time, the current's spin polarisation is 100%, in favour of the majority spin.", "The remaining notes are on the crystal's structure and ground state.", "The Mn ions lie on a symmetry axis and, by a rough count from the net moment, may have their d level partly filled. Uniform strains that split it led to no clearly lower state, but no run started from a Jahn–Teller distortion that alternates from ion to ion. So r²SCAN could have missed a gap that needs such a distortion, or an order of the orbitals or charges."]}, "run_times": {"this_property": ["r²SCAN single point with band energies, 3 runs (10 atoms, 448 k-points, spin-polarised): from 19 s (bands at 74 k-points) to 60 s (bands at 320 k-points) on 16 vCPUs (AMD EPYC), summing to 1.9 min.", "BoltzTraP2, band interpolation and Boltzmann transport, 2 runs (10 atoms, 4 bands): 3 s (74 irreducible k-points) and 3 s (226 irreducible k-points) on 4 vCPUs (Intel Xeon).", "Together these used 30 vCPU-minutes."]}}